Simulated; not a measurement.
{"material": "amorphous Ta₀.₉Ge₀.₁O₂.₄₅ on GaN", "family": "amorphous insulators on GaN and silicon carbide", "design": {"channel": "GaN", "host": "Ta", "guest": "Ge", "share": 0.1, "nitrogen": 0}, "what": "one periodic stack of amorphous Ta₀.₉Ge₀.₁O₂.₄₅ and GaN(0001), with two interfaces", "formula": "Ga120Ta28Ge3H18N120O85", "method": "Quenched from the melt with the learned potential PET-MAD, and partly relaxed in r²SCAN with the channel's inner planes held. The barriers use this stack's line-up, HSE06 edges for the channel, and dielectric-dependent PBE0 edges for the vibrating glass. The channel is two mirrored halves, whose backs are capped with hydrogen and face each other across a gap.", "check_against_measurements": {"summary": "Barriers for holes were compared with 18 photoemission values from three groups, mostly of simple oxides on GaN. A change of insulator within one group's values was 0.63 eV off, against 1.03 eV for predicting no change, but among the metal oxides alone it was hardly better than predicting no change. Barriers for electrons failed the same check (1.6 eV off, no better than no change), and oxynitrides, the interface's own dipole and the other properties are unchecked.", "properties": {"barrier for holes": {"bar": "missed, with an error in a change of 0.63 eV, where 0.5 was allowed and predicting no change gives 1.03", "least_change_taken_as_resolved": "0.65 eV"}}, "failed": {"barrier for electrons": "an error in a change of 1.63 eV, against a bar of 0.50 and 1.60 for predicting no change"}}, "known_limit": "Against 12 measured cases on GaN and SiC, ten of this method's conduction edges were within about 0.8 eV, as often high as low. MgO's was about 3 eV too low, and that of an oxide of Al and Ti 1.5 eV too high. So a change in the barrier for electrons between insulators was no better than predicting none.", "caveats": ["By our own rule, a cell is partly crystallised if its cations' strongest Bragg peak is over half a perfect crystal's. Glassy ones have 0.15 to 0.4 of it, and some lie between.", "The hybrid's gaps of these glasses can miss those of real films by about 2 eV either way. Silica's is 9.9 eV against a measured 8.9 (Afanas'ev and Stesmans, 2000), and MgO's barriers on GaN are 2.3 eV for holes and 0.1 for electrons, against a measured 1.2 and 2.8 (Supardan and colleagues, 2019)."], "against_photoemission": "This very pair wasn't compared. In the check's Ta₂O₅ on GaN, the insulator's conduction edge over the channel's valence edge is 0.78 eV above one group's measured value, and the barrier for holes is 0.44 eV above one group's measured value. This design may miss by another amount.", "quench_ps": 13.8, "partly_crystallised": false, "strongest_bragg_peak_of_the_cations": 0.231, "barriers_ev": {"electrons": 1.105, "holes": 1.511}, "r2scan_gap_at_one_k_point_ev": 2.406, "largest_force_left_ev_angstrom": 1.256, "structure_from_learned_potential": {"lattice_angstrom": [[9.567, 5.524, 0.0], [-9.567, 5.524, 0.0], [0.0, 0.0, 46.118]], "sites_fractional": [["Ga", 0.998, 0.4992, 0.609], ["Ga", 0.1631, 0.8286, 0.6083], ["Ga", 0.9999, 0.0018, 0.6097], ["Ga", 0.1619, 0.3336, 0.6065], ["Ga", 0.333, 0.6679, 0.6075], ["Ga", 0.33, 0.1662, 0.6082], ["Ga", 0.4985, 0.5021, 0.6096], ["Ga", 0.6699, 0.8344, 0.6077], ["Ga", 0.4994, 0.9953, 0.6085], ["Ga", 0.6574, 0.3243, 0.6093], ["Ga", 0.8331, 0.6677, 0.6093], ["Ga", 0.83, 0.1632, 0.6054], ["N", 0.1633, 0.6623, 0.5937], ["N", 0.3314, 0.9979, 0.5952], ["N", 0.1652, 0.1667, 0.5943], ["N", 0.3315, 0.4999, 0.5947], ["N", 0.5031, 0.8331, 0.594], ["N", 0.4958, 0.334, 0.5949], ["N", 0.6668, 0.6654, 0.5946], ["N", 0.8361, 0.0005, 0.5933], ["N", 0.6622, 0.1622, 0.5936], ["N", 0.8275, 0.4959, 0.5965], ["N", 0.9991, 0.8344, 0.5947], ["N", 0.9956, 0.3345, 0.5934], ["Ga", 0.166, 0.6658, 0.552], ["Ga", 0.3331, 0.9996, 0.5526], ["Ga", 0.1662, 0.166, 0.5522], ["Ga", 0.3337, 0.5002, 0.5523], ["Ga", 0.5009, 0.8338, 0.552], ["Ga", 0.4994, 0.3338, 0.5526], ["Ga", 0.6668, 0.6663, 0.5525], ["Ga", 0.8342, 0.9998, 0.5517], ["Ga", 0.6656, 0.1661, 0.5518], ["Ga", 0.8325, 0.4994, 0.5531], ["Ga", 0.9998, 0.8338, 0.5526], ["Ga", 0.9996, 0.3342, 0.5516], ["N", 0.0, 0.5, 0.5382], ["N", 0.1667, 0.8333, 0.5382], ["N", 0.0, 0.0, 0.5382], ["N", 0.1667, 0.3333, 0.5382], ["N", 0.3333, 0.6667, 0.5382], ["N", 0.3333, 0.1667, 0.5382], ["N", 0.5, 0.5, 0.5382], ["N", 0.6667, 0.8333, 0.5382], ["N", 0.5, 0.0, 0.5382], ["N", 0.6667, 0.3333, 0.5382], ["N", 0.8333, 0.6667, 0.5382], ["N", 0.8333, 0.1667, 0.5382], ["Ga", 0.0, 0.5, 0.4958], ["Ga", 0.1667, 0.8333, 0.4958], ["Ga", 0.0, 0.0, 0.4958], ["Ga", 0.1667, 0.3333, 0.4958], ["Ga", 0.3333, 0.6667, 0.4958], ["Ga", 0.3333, 0.1667, 0.4958], ["Ga", 0.5, 0.5, 0.4958], ["Ga", 0.6667, 0.8333, 0.4958], ["Ga", 0.5, 0.0, 0.4958], ["Ga", 0.6667, 0.3333, 0.4958], ["Ga", 0.8333, 0.6667, 0.4958], ["Ga", 0.8333, 0.1667, 0.4958], ["N", 0.1667, 0.6667, 0.4819], ["N", 0.3333, 1.0, 0.4819], ["N", 0.1667, 0.1667, 0.4819], ["N", 0.3333, 0.5, 0.4819], ["N", 0.5, 0.8333, 0.4819], ["N", 0.5, 0.3333, 0.4819], ["N", 0.6667, 0.6667, 0.4819], ["N", 0.8333, 1.0, 0.4819], ["N", 0.6667, 0.1667, 0.4819], ["N", 0.8333, 0.5, 0.4819], ["N", 0.0, 0.8333, 0.4819], ["N", 1.0, 0.3333, 0.4819], ["Ga", 0.1667, 0.6667, 0.4394], ["Ga", 0.3333, 1.0, 0.4394], ["Ga", 0.1667, 0.1667, 0.4394], ["Ga", 0.3333, 0.5, 0.4394], ["Ga", 0.5, 0.8333, 0.4394], ["Ga", 0.5, 0.3333, 0.4394], ["Ga", 0.6667, 0.6667, 0.4394], ["Ga", 0.8333, 1.0, 0.4394], ["Ga", 0.6667, 0.1667, 0.4394], ["Ga", 0.8333, 0.5, 0.4394], ["Ga", 0.0, 0.8333, 0.4394], ["Ga", 1.0, 0.3333, 0.4394], ["N", 0.0, 0.5, 0.4256], ["N", 0.1667, 0.8333, 0.4256], ["N", 0.0, 0.0, 0.4256], ["N", 0.1667, 0.3333, 0.4256], ["N", 0.3333, 0.6667, 0.4256], ["N", 0.3333, 0.1667, 0.4256], ["N", 0.5, 0.5, 0.4256], ["N", 0.6667, 0.8333, 0.4256], ["N", 0.5, 0.0, 0.4256], ["N", 0.6667, 0.3333, 0.4256], ["N", 0.8333, 0.6667, 0.4256], ["N", 0.8333, 0.1667, 0.4256], ["Ga", 0.0, 0.5, 0.3831], ["Ga", 0.1667, 0.8333, 0.3831], ["Ga", 0.0, 0.0, 0.3831], ["Ga", 0.1667, 0.3333, 0.3831], ["Ga", 0.3333, 0.6667, 0.3831], ["Ga", 0.3333, 0.1667, 0.3831], ["Ga", 0.5, 0.5, 0.3831], ["Ga", 0.6667, 0.8333, 0.3831], ["Ga", 0.5, 0.0, 0.3831], ["Ga", 0.6667, 0.3333, 0.3831], ["Ga", 0.8333, 0.6667, 0.3831], ["Ga", 0.8333, 0.1667, 0.3831], ["N", 0.1667, 0.6667, 0.3692], ["N", 0.3333, 1.0, 0.3692], ["N", 0.1667, 0.1667, 0.3692], ["N", 0.3333, 0.5, 0.3692], ["N", 0.5, 0.8333, 0.3692], ["N", 0.5, 0.3333, 0.3692], ["N", 0.6667, 0.6667, 0.3692], ["N", 0.8333, 1.0, 0.3692], ["N", 0.6667, 0.1667, 0.3692], ["N", 0.8333, 0.5, 0.3692], ["N", 0.0, 0.8333, 0.3692], ["N", 1.0, 0.3333, 0.3692], ["H", 0.3333, 1.0, 0.3471], ["H", 0.1667, 0.1667, 0.3471], ["H", 0.3333, 0.5, 0.3471], ["H", 0.5, 0.8333, 0.3471], ["H", 0.6667, 0.6667, 0.3471], ["H", 0.6667, 0.1667, 0.3471], ["H", 0.8333, 0.5, 0.3471], ["H", 0.0, 0.8333, 0.3471], ["H", 1.0, 0.3333, 0.3471], ["Ga", 0.0053, 0.4979, 0.0006], ["Ga", 0.1562, 0.8297, 0.001], ["Ga", 0.994, 0.0046, 0.9981], ["Ga", 0.1764, 0.3386, 0.9985], ["Ga", 0.3401, 0.6651, 0.0005], ["Ga", 0.3245, 0.1594, 0.999], ["Ga", 0.5019, 0.5, 0.0009], ["Ga", 0.6658, 0.8378, 0.9974], ["Ga", 0.4988, 0.9992, 0.0008], ["Ga", 0.6602, 0.3302, 0.0019], ["Ga", 0.8377, 0.6712, 0.0053], ["Ga", 0.8285, 0.1685, 0.9983], ["N", 0.1711, 0.6683, 0.0136], ["N", 0.3281, 0.9951, 0.0133], ["N", 0.1625, 0.1658, 0.013], ["N", 0.337, 0.5012, 0.0157], ["N", 0.5015, 0.8345, 0.0142], ["N", 0.4916, 0.3272, 0.014], ["N", 0.6699, 0.6725, 0.0134], ["N", 0.8289, 0.0028, 0.0132], ["N", 0.6652, 0.1666, 0.0151], ["N", 0.8347, 0.5002, 0.0127], ["N", 0.9976, 0.842, 0.0154], ["N", 0.0019, 0.3297, 0.0126], ["Ga", 0.1684, 0.6673, 0.0561], ["Ga", 0.3332, 0.9998, 0.056], ["Ga", 0.1659, 0.1667, 0.0555], ["Ga", 0.3332, 0.4999, 0.0569], ["Ga", 0.5007, 0.8334, 0.0561], ["Ga", 0.4978, 0.332, 0.0563], ["Ga", 0.6659, 0.6683, 0.0564], ["Ga", 0.8325, 0.0003, 0.0554], ["Ga", 0.6671, 0.1658, 0.0566], ["Ga", 0.8337, 0.4991, 0.0567], ["Ga", 0.0008, 0.8363, 0.0573], ["Ga", 0.0004, 0.3315, 0.0555], ["N", 0.0, 0.5, 0.0702], ["N", 0.1667, 0.8333, 0.0702], ["N", 0.0, 0.0, 0.0702], ["N", 0.1667, 0.3333, 0.0702], ["N", 0.3333, 0.6667, 0.0702], ["N", 0.3333, 0.1667, 0.0702], ["N", 0.5, 0.5, 0.0702], ["N", 0.6667, 0.8333, 0.0702], ["N", 0.5, 0.0, 0.0702], ["N", 0.6667, 0.3333, 0.0702], ["N", 0.8333, 0.6667, 0.0702], ["N", 0.8333, 0.1667, 0.0702], ["Ga", 0.0, 0.5, 0.1126], ["Ga", 0.1667, 0.8333, 0.1126], ["Ga", 0.0, 0.0, 0.1126], ["Ga", 0.1667, 0.3333, 0.1126], ["Ga", 0.3333, 0.6667, 0.1126], ["Ga", 0.3333, 0.1667, 0.1126], ["Ga", 0.5, 0.5, 0.1126], ["Ga", 0.6667, 0.8333, 0.1126], ["Ga", 0.5, 0.0, 0.1126], ["Ga", 0.6667, 0.3333, 0.1126], ["Ga", 0.8333, 0.6667, 0.1126], ["Ga", 0.8333, 0.1667, 0.1126], ["N", 0.1667, 0.6667, 0.1265], ["N", 0.3333, 1.0, 0.1265], ["N", 0.1667, 0.1667, 0.1265], ["N", 0.3333, 0.5, 0.1265], ["N", 0.5, 0.8333, 0.1265], ["N", 0.5, 0.3333, 0.1265], ["N", 0.6667, 0.6667, 0.1265], ["N", 0.8333, 1.0, 0.1265], ["N", 0.6667, 0.1667, 0.1265], ["N", 0.8333, 0.5, 0.1265], ["N", 0.0, 0.8333, 0.1265], ["N", 1.0, 0.3333, 0.1265], ["Ga", 0.1667, 0.6667, 0.1689], ["Ga", 0.3333, 1.0, 0.1689], ["Ga", 0.1667, 0.1667, 0.1689], ["Ga", 0.3333, 0.5, 0.1689], ["Ga", 0.5, 0.8333, 0.1689], ["Ga", 0.5, 0.3333, 0.1689], ["Ga", 0.6667, 0.6667, 0.1689], ["Ga", 0.8333, 1.0, 0.1689], ["Ga", 0.6667, 0.1667, 0.1689], ["Ga", 0.8333, 0.5, 0.1689], ["Ga", 0.0, 0.8333, 0.1689], ["Ga", 1.0, 0.3333, 0.1689], ["N", 0.0, 0.5, 0.1828], ["N", 0.1667, 0.8333, 0.1828], ["N", 0.0, 0.0, 0.1828], ["N", 0.1667, 0.3333, 0.1828], ["N", 0.3333, 0.6667, 0.1828], ["N", 0.3333, 0.1667, 0.1828], ["N", 0.5, 0.5, 0.1828], ["N", 0.6667, 0.8333, 0.1828], ["N", 0.5, 0.0, 0.1828], ["N", 0.6667, 0.3333, 0.1828], ["N", 0.8333, 0.6667, 0.1828], ["N", 0.8333, 0.1667, 0.1828], ["Ga", 0.0, 0.5, 0.2253], ["Ga", 0.1667, 0.8333, 0.2253], ["Ga", 0.0, 0.0, 0.2253], ["Ga", 0.1667, 0.3333, 0.2253], ["Ga", 0.3333, 0.6667, 0.2253], ["Ga", 0.3333, 0.1667, 0.2253], ["Ga", 0.5, 0.5, 0.2253], ["Ga", 0.6667, 0.8333, 0.2253], ["Ga", 0.5, 0.0, 0.2253], ["Ga", 0.6667, 0.3333, 0.2253], ["Ga", 0.8333, 0.6667, 0.2253], ["Ga", 0.8333, 0.1667, 0.2253], ["N", 0.1667, 0.6667, 0.2391], ["N", 0.3333, 1.0, 0.2391], ["N", 0.1667, 0.1667, 0.2391], ["N", 0.3333, 0.5, 0.2391], ["N", 0.5, 0.8333, 0.2391], ["N", 0.5, 0.3333, 0.2391], ["N", 0.6667, 0.6667, 0.2391], ["N", 0.8333, 1.0, 0.2391], ["N", 0.6667, 0.1667, 0.2391], ["N", 0.8333, 0.5, 0.2391], ["N", 0.0, 0.8333, 0.2391], ["N", 1.0, 0.3333, 0.2391], ["H", 0.3333, 1.0, 0.2613], ["H", 0.1667, 0.1667, 0.2613], ["H", 0.3333, 0.5, 0.2613], ["H", 0.5, 0.8333, 0.2613], ["H", 0.6667, 0.6667, 0.2613], ["H", 0.6667, 0.1667, 0.2613], ["H", 0.8333, 0.5, 0.2613], ["H", 0.0, 0.8333, 0.2613], ["H", 1.0, 0.3333, 0.2613], ["O", 0.4764, 0.9764, 0.6491], ["O", 0.5951, 0.2572, 0.6459], ["O", 0.6589, 0.1732, 0.8054], ["Ta", 0.085, 0.4182, 0.7793], ["O", 0.8386, 0.5944, 0.7997], ["O", 0.0491, 0.504, 0.9617], ["O", 0.9085, 0.9738, 0.7587], ["O", 0.5002, 0.4143, 0.9118], ["Ta", 0.6208, 0.4053, 0.8869], ["O", 0.0361, 0.2333, 0.6947], ["Ta", 0.6357, 0.1696, 0.9361], ["O", 0.4449, 0.1084, 0.9172], ["Ta", 0.8383, 0.0249, 0.9317], ["O", 0.9534, 0.0021, 0.9588], ["Ta", 0.1616, 0.1899, 0.6739], ["O", 0.1187, 0.8614, 0.9085], ["Ta", 0.9847, 0.7241, 0.88], ["O", 0.4018, 0.6596, 0.9629], ["O", 0.9452, 0.4215, 0.8191], ["Ta", 0.95, 0.3023, 0.6693], ["O", 0.6769, 0.6977, 0.6931], ["O", 0.3733, 0.6232, 0.6959], ["O", 0.5459, 0.5128, 0.9625], ["O", 0.9596, 0.4963, 0.7647], ["O", 0.9541, 0.8511, 0.8586], ["O", 0.7072, 0.3131, 0.9068], ["Ta", 0.4494, 0.1154, 0.6694], ["O", 0.8833, 0.9545, 0.7052], ["O", 0.7323, 0.7531, 0.8264], ["O", 0.0073, 0.7706, 0.7497], ["O", 0.2105, 0.1542, 0.9009], ["O", 0.3231, 0.3441, 0.6861], ["Ta", 0.2901, 0.3271, 0.8101], ["Ta", 0.1273, 0.269, 0.8856], ["Ta", 0.5005, 0.5241, 0.6895], ["O", 0.699, 0.3549, 0.7544], ["O", 0.2673, 0.4213, 0.9062], ["O", 0.6171, 0.8832, 0.7789], ["Ta", 0.1317, 0.5479, 0.839], ["O", 0.3093, 0.1509, 0.6495], ["O", 0.2163, 0.4612, 0.8131], ["O", 0.991, 0.8107, 0.6957], ["O", 0.2506, 0.2908, 0.8483], ["O", 0.6549, 0.0129, 0.9169], ["Ta", 0.0217, 0.9411, 0.7298], ["Ta", 0.709, 0.3591, 0.7138], ["O", 0.3643, 0.1712, 0.8051], ["Ta", 0.8371, 0.9373, 0.8533], ["O", 0.9848, 0.115, 0.8608], ["Ta", 0.491, 0.8289, 0.9333], ["O", 0.1575, 0.0764, 0.7046], ["O", 0.1219, 0.3114, 0.6455], ["Ta", 0.0086, 0.6665, 0.6759], ["Ta", 0.8015, 0.0378, 0.7767], ["O", 0.6399, 0.3752, 0.8128], ["O", 0.864, 0.5326, 0.7005], ["Ta", 0.6494, 0.567, 0.8182], ["O", 0.6422, 0.905, 0.8559], ["Ta", 0.7883, 0.361, 0.7912], ["O", 0.4093, 0.9991, 0.7656], ["O", 0.8967, 0.2535, 0.7774], ["O", 0.5075, 0.527, 0.6486], ["O", 0.1449, 0.2628, 0.7837], ["Ta", 0.4618, 0.8703, 0.8565], ["Ta", 0.1019, 0.6644, 0.9406], ["O", 0.8268, 0.291, 0.6981], ["O", 0.011, 0.0124, 0.6502], ["O", 0.178, 0.4626, 0.7445], ["O", 0.9841, 0.1951, 0.9142], ["O", 0.2574, 0.3744, 0.9622], ["O", 0.8418, 0.0228, 0.8156], ["O", 0.095, 0.4147, 0.8666], ["O", 0.2921, 0.7795, 0.9401], ["O", 0.4961, 0.8855, 0.7081], ["Ge", 0.3518, 0.5855, 0.7336], ["O", 0.0188, 0.5953, 0.9052], ["O", 0.4698, 0.4862, 0.8002], ["O", 0.584, 0.5044, 0.8542], ["O", 0.1413, 0.7787, 0.6464], ["O", 0.5306, 0.2471, 0.8612], ["O", 0.325, 0.6901, 0.8458], ["O", 0.8007, 0.1669, 0.9576], ["O", 0.4602, 0.5157, 0.7333], ["O", 0.3499, 0.7004, 0.6459], ["O", 0.797, 0.5872, 0.8857], ["O", 0.2596, 0.0871, 0.9614], ["O", 0.1635, 0.6754, 0.6959], ["O", 0.5085, 0.9949, 0.961], ["Ta", 0.0206, 0.685, 0.7829], ["Ta", 0.8312, 0.8346, 0.6727], ["O", 0.1537, 0.6231, 0.7954], ["O", 0.4202, 0.8669, 0.8945], ["O", 0.7007, 0.0784, 0.7454], ["O", 0.7197, 0.8576, 0.6458], ["O", 0.0633, 0.6736, 0.8498], ["Ta", 0.516, 0.926, 0.7486], ["Ge", 0.2746, 0.0153, 0.7816], ["Ge", 0.5236, 0.1851, 0.8257], ["O", 0.3822, 0.7277, 0.7543], ["O", 0.4345, 0.001, 0.8358], ["O", 0.8216, 0.9219, 0.8979], ["O", 0.154, 0.862, 0.7998], ["O", 0.9853, 0.4826, 0.6509], ["O", 0.8264, 0.1664, 0.6454], ["Ta", 0.4044, 0.5022, 0.9378], ["O", 0.0463, 0.7591, 0.9662], ["O", 0.1791, 0.0472, 0.757], ["O", 0.5951, 0.4258, 0.6986], ["O", 0.4954, 0.6816, 0.9145], ["Ta", 0.2582, 0.0467, 0.9227], ["O", 0.3126, 0.9474, 0.688], ["Ta", 0.3477, 0.7935, 0.6793], ["O", 0.6343, 0.2889, 0.9636], ["O", 0.6682, 0.8682, 0.9571], ["O", 0.5497, 0.1778, 0.7042], ["O", 0.8612, 0.6911, 0.6495]]}, "structure_after_r2scan": {"lattice_angstrom": [[9.567, 5.524, 0.0], [-9.567, 5.524, 0.0], [0.0, 0.0, 46.118]], "sites_fractional": [["Ga", 0.9986, 0.4986, 0.6089], ["Ga", 0.1634, 0.8278, 0.6084], ["Ga", 0.0002, 0.0006, 0.61], ["Ga", 0.1627, 0.3329, 0.6068], ["Ga", 0.3336, 0.6674, 0.6073], ["Ga", 0.3301, 0.1655, 0.6083], ["Ga", 0.4987, 0.5013, 0.6098], ["Ga", 0.6704, 0.8342, 0.6078], ["Ga", 0.4995, 0.9949, 0.6083], ["Ga", 0.6577, 0.3242, 0.6095], ["Ga", 0.8333, 0.6671, 0.6093], ["Ga", 0.8303, 0.1631, 0.6056], ["N", 0.1637, 0.662, 0.5938], ["N", 0.3315, 0.9974, 0.5954], ["N", 0.1652, 0.1658, 0.5946], ["N", 0.3319, 0.4993, 0.5948], ["N", 0.5035, 0.8328, 0.5941], ["N", 0.4961, 0.3333, 0.595], ["N", 0.6669, 0.6649, 0.5948], ["N", 0.8368, 0.0004, 0.5936], ["N", 0.6626, 0.1622, 0.5938], ["N", 0.8282, 0.4956, 0.5967], ["N", 0.9995, 0.8339, 0.5949], ["N", 0.9964, 0.3339, 0.5936], ["Ga", 0.166, 0.6658, 0.5519], ["Ga", 0.333, 0.9996, 0.5526], ["Ga", 0.1661, 0.1659, 0.5523], ["Ga", 0.3337, 0.5, 0.5523], ["Ga", 0.5011, 0.8338, 0.552], ["Ga", 0.4994, 0.3338, 0.5526], ["Ga", 0.6667, 0.6662, 0.5525], ["Ga", 0.8344, 0.9998, 0.5518], ["Ga", 0.6657, 0.1661, 0.5519], ["Ga", 0.8324, 0.4994, 0.5531], ["Ga", 0.9999, 0.8339, 0.5526], ["Ga", 0.9997, 0.3341, 0.5517], ["N", 0.0, 0.5, 0.5382], ["N", 0.1667, 0.8333, 0.5382], ["N", 0.0, 0.0, 0.5382], ["N", 0.1667, 0.3333, 0.5382], ["N", 0.3333, 0.6667, 0.5382], ["N", 0.3333, 0.1667, 0.5382], ["N", 0.5, 0.5, 0.5382], ["N", 0.6667, 0.8333, 0.5382], ["N", 0.5, 0.0, 0.5382], ["N", 0.6667, 0.3333, 0.5382], ["N", 0.8333, 0.6667, 0.5382], ["N", 0.8333, 0.1667, 0.5382], ["Ga", 0.0, 0.5, 0.4958], ["Ga", 0.1667, 0.8333, 0.4958], ["Ga", 0.0, 0.0, 0.4958], ["Ga", 0.1667, 0.3333, 0.4958], ["Ga", 0.3333, 0.6667, 0.4958], ["Ga", 0.3333, 0.1667, 0.4958], ["Ga", 0.5, 0.5, 0.4958], ["Ga", 0.6667, 0.8333, 0.4958], ["Ga", 0.5, 0.0, 0.4958], ["Ga", 0.6667, 0.3333, 0.4958], ["Ga", 0.8333, 0.6667, 0.4958], ["Ga", 0.8333, 0.1667, 0.4958], ["N", 0.1667, 0.6667, 0.4819], ["N", 0.3333, 1.0, 0.4819], ["N", 0.1667, 0.1667, 0.4819], ["N", 0.3333, 0.5, 0.4819], ["N", 0.5, 0.8333, 0.4819], ["N", 0.5, 0.3333, 0.4819], ["N", 0.6667, 0.6667, 0.4819], ["N", 0.8333, 1.0, 0.4819], ["N", 0.6667, 0.1667, 0.4819], ["N", 0.8333, 0.5, 0.4819], ["N", 0.0, 0.8333, 0.4819], ["N", 1.0, 0.3333, 0.4819], ["Ga", 0.1667, 0.6667, 0.4394], ["Ga", 0.3333, 1.0, 0.4394], ["Ga", 0.1667, 0.1667, 0.4394], ["Ga", 0.3333, 0.5, 0.4394], ["Ga", 0.5, 0.8333, 0.4394], ["Ga", 0.5, 0.3333, 0.4394], ["Ga", 0.6667, 0.6667, 0.4394], ["Ga", 0.8333, 1.0, 0.4394], ["Ga", 0.6667, 0.1667, 0.4394], ["Ga", 0.8333, 0.5, 0.4394], ["Ga", 0.0, 0.8333, 0.4394], ["Ga", 1.0, 0.3333, 0.4394], ["N", 0.0, 0.5, 0.4256], ["N", 0.1667, 0.8333, 0.4256], ["N", 0.0, 0.0, 0.4256], ["N", 0.1667, 0.3333, 0.4256], ["N", 0.3333, 0.6667, 0.4256], ["N", 0.3333, 0.1667, 0.4256], ["N", 0.5, 0.5, 0.4256], ["N", 0.6667, 0.8333, 0.4256], ["N", 0.5, 0.0, 0.4256], ["N", 0.6667, 0.3333, 0.4256], ["N", 0.8333, 0.6667, 0.4256], ["N", 0.8333, 0.1667, 0.4256], ["Ga", 0.0, 0.5, 0.3831], ["Ga", 0.1667, 0.8333, 0.3831], ["Ga", 0.0, 0.0, 0.3831], ["Ga", 0.1667, 0.3333, 0.3831], ["Ga", 0.3333, 0.6667, 0.3831], ["Ga", 0.3333, 0.1667, 0.3831], ["Ga", 0.5, 0.5, 0.3831], ["Ga", 0.6667, 0.8333, 0.3831], ["Ga", 0.5, 0.0, 0.3831], ["Ga", 0.6667, 0.3333, 0.3831], ["Ga", 0.8333, 0.6667, 0.3831], ["Ga", 0.8333, 0.1667, 0.3831], ["N", 0.1667, 0.6667, 0.3692], ["N", 0.3333, 1.0, 0.3692], ["N", 0.1667, 0.1667, 0.3692], ["N", 0.3333, 0.5, 0.3692], ["N", 0.5, 0.8333, 0.3692], ["N", 0.5, 0.3333, 0.3692], ["N", 0.6667, 0.6667, 0.3692], ["N", 0.8333, 1.0, 0.3692], ["N", 0.6667, 0.1667, 0.3692], ["N", 0.8333, 0.5, 0.3692], ["N", 0.0, 0.8333, 0.3692], ["N", 1.0, 0.3333, 0.3692], ["H", 0.3333, 1.0, 0.3471], ["H", 0.1667, 0.1667, 0.3471], ["H", 0.3333, 0.5, 0.3471], ["H", 0.5, 0.8333, 0.3471], ["H", 0.6667, 0.6667, 0.3471], ["H", 0.6667, 0.1667, 0.3471], ["H", 0.8333, 0.5, 0.3471], ["H", 0.0, 0.8333, 0.3471], ["H", 1.0, 0.3333, 0.3471], ["Ga", 0.0048, 0.4989, 0.0011], ["Ga", 0.1805, 0.8394, 0.9984], ["Ga", 0.0016, 0.004, 0.9976], ["Ga", 0.1783, 0.3391, 0.9985], ["Ga", 0.3401, 0.6656, 0.0005], ["Ga", 0.3308, 0.1651, 0.0002], ["Ga", 0.5075, 0.5035, 0.0014], ["Ga", 0.6727, 0.8359, 0.9984], ["Ga", 0.5062, 0.9987, 0.0014], ["Ga", 0.6647, 0.3294, 0.0021], ["Ga", 0.8422, 0.6675, 0.9977], ["Ga", 0.8328, 0.1675, 0.9982], ["N", 0.1738, 0.6701, 0.0135], ["N", 0.3405, 0.0027, 0.0136], ["N", 0.1659, 0.1684, 0.0136], ["N", 0.3402, 0.5032, 0.0153], ["N", 0.5058, 0.8318, 0.0143], ["N", 0.4974, 0.3308, 0.0142], ["N", 0.6786, 0.6725, 0.013], ["N", 0.8358, 0.0027, 0.0132], ["N", 0.6704, 0.1653, 0.0153], ["N", 0.8351, 0.4981, 0.0133], ["N", 0.0098, 0.8384, 0.0116], ["N", 0.005, 0.3316, 0.0124], ["Ga", 0.1685, 0.668, 0.0561], ["Ga", 0.3342, 0.0001, 0.0562], ["Ga", 0.1658, 0.1669, 0.0558], ["Ga", 0.3338, 0.5002, 0.0567], ["Ga", 0.5011, 0.8328, 0.0562], ["Ga", 0.4988, 0.3326, 0.0565], ["Ga", 0.6691, 0.6685, 0.0557], ["Ga", 0.8334, 0.0005, 0.0555], ["Ga", 0.6678, 0.1662, 0.0568], ["Ga", 0.8336, 0.5003, 0.0561], ["Ga", 0.0016, 0.8349, 0.0551], ["Ga", 0.0006, 0.3319, 0.0555], ["N", 0.0, 0.5, 0.0702], ["N", 0.1667, 0.8333, 0.0702], ["N", 0.0, 0.0, 0.0702], ["N", 0.1667, 0.3333, 0.0702], ["N", 0.3333, 0.6667, 0.0702], ["N", 0.3333, 0.1667, 0.0702], ["N", 0.5, 0.5, 0.0702], ["N", 0.6667, 0.8333, 0.0702], ["N", 0.5, 0.0, 0.0702], ["N", 0.6667, 0.3333, 0.0702], ["N", 0.8333, 0.6667, 0.0702], ["N", 0.8333, 0.1667, 0.0702], ["Ga", 0.0, 0.5, 0.1126], ["Ga", 0.1667, 0.8333, 0.1126], ["Ga", 0.0, 0.0, 0.1126], ["Ga", 0.1667, 0.3333, 0.1126], ["Ga", 0.3333, 0.6667, 0.1126], ["Ga", 0.3333, 0.1667, 0.1126], ["Ga", 0.5, 0.5, 0.1126], ["Ga", 0.6667, 0.8333, 0.1126], ["Ga", 0.5, 0.0, 0.1126], ["Ga", 0.6667, 0.3333, 0.1126], ["Ga", 0.8333, 0.6667, 0.1126], ["Ga", 0.8333, 0.1667, 0.1126], ["N", 0.1667, 0.6667, 0.1265], ["N", 0.3333, 1.0, 0.1265], ["N", 0.1667, 0.1667, 0.1265], ["N", 0.3333, 0.5, 0.1265], ["N", 0.5, 0.8333, 0.1265], ["N", 0.5, 0.3333, 0.1265], ["N", 0.6667, 0.6667, 0.1265], ["N", 0.8333, 1.0, 0.1265], ["N", 0.6667, 0.1667, 0.1265], ["N", 0.8333, 0.5, 0.1265], ["N", 0.0, 0.8333, 0.1265], ["N", 1.0, 0.3333, 0.1265], ["Ga", 0.1667, 0.6667, 0.1689], ["Ga", 0.3333, 1.0, 0.1689], ["Ga", 0.1667, 0.1667, 0.1689], ["Ga", 0.3333, 0.5, 0.1689], ["Ga", 0.5, 0.8333, 0.1689], ["Ga", 0.5, 0.3333, 0.1689], ["Ga", 0.6667, 0.6667, 0.1689], ["Ga", 0.8333, 1.0, 0.1689], ["Ga", 0.6667, 0.1667, 0.1689], ["Ga", 0.8333, 0.5, 0.1689], ["Ga", 0.0, 0.8333, 0.1689], ["Ga", 1.0, 0.3333, 0.1689], ["N", 0.0, 0.5, 0.1828], ["N", 0.1667, 0.8333, 0.1828], ["N", 0.0, 0.0, 0.1828], ["N", 0.1667, 0.3333, 0.1828], ["N", 0.3333, 0.6667, 0.1828], ["N", 0.3333, 0.1667, 0.1828], ["N", 0.5, 0.5, 0.1828], ["N", 0.6667, 0.8333, 0.1828], ["N", 0.5, 0.0, 0.1828], ["N", 0.6667, 0.3333, 0.1828], ["N", 0.8333, 0.6667, 0.1828], ["N", 0.8333, 0.1667, 0.1828], ["Ga", 0.0, 0.5, 0.2253], ["Ga", 0.1667, 0.8333, 0.2253], ["Ga", 0.0, 0.0, 0.2253], ["Ga", 0.1667, 0.3333, 0.2253], ["Ga", 0.3333, 0.6667, 0.2253], ["Ga", 0.3333, 0.1667, 0.2253], ["Ga", 0.5, 0.5, 0.2253], ["Ga", 0.6667, 0.8333, 0.2253], ["Ga", 0.5, 0.0, 0.2253], ["Ga", 0.6667, 0.3333, 0.2253], ["Ga", 0.8333, 0.6667, 0.2253], ["Ga", 0.8333, 0.1667, 0.2253], ["N", 0.1667, 0.6667, 0.2391], ["N", 0.3333, 1.0, 0.2391], ["N", 0.1667, 0.1667, 0.2391], ["N", 0.3333, 0.5, 0.2391], ["N", 0.5, 0.8333, 0.2391], ["N", 0.5, 0.3333, 0.2391], ["N", 0.6667, 0.6667, 0.2391], ["N", 0.8333, 1.0, 0.2391], ["N", 0.6667, 0.1667, 0.2391], ["N", 0.8333, 0.5, 0.2391], ["N", 0.0, 0.8333, 0.2391], ["N", 1.0, 0.3333, 0.2391], ["H", 0.3333, 1.0, 0.2613], ["H", 0.1667, 0.1667, 0.2613], ["H", 0.3333, 0.5, 0.2613], ["H", 0.5, 0.8333, 0.2613], ["H", 0.6667, 0.6667, 0.2613], ["H", 0.6667, 0.1667, 0.2613], ["H", 0.8333, 0.5, 0.2613], ["H", 0.0, 0.8333, 0.2613], ["H", 1.0, 0.3333, 0.2613], ["O", 0.4767, 0.9763, 0.649], ["O", 0.5969, 0.2597, 0.6464], ["O", 0.6484, 0.1599, 0.8066], ["Ta", 0.0795, 0.4058, 0.7803], ["O", 0.8307, 0.585, 0.8], ["O", 0.0361, 0.5177, 0.9619], ["O", 0.9073, 0.9662, 0.7602], ["O", 0.4896, 0.3996, 0.9134], ["Ta", 0.6119, 0.3953, 0.8882], ["O", 0.0337, 0.2289, 0.6948], ["Ta", 0.6267, 0.1579, 0.9363], ["O", 0.4315, 0.09, 0.9203], ["Ta", 0.84, 0.0205, 0.9319], ["O", 0.9581, 0.9984, 0.9584], ["Ta", 0.1598, 0.1857, 0.6746], ["O", 0.0825, 0.8483, 0.9103], ["Ta", 0.9724, 0.7111, 0.8801], ["O", 0.372, 0.6633, 0.9603], ["O", 0.9357, 0.4109, 0.8199], ["Ta", 0.951, 0.3015, 0.6693], ["O", 0.6733, 0.6931, 0.693], ["O", 0.3658, 0.6154, 0.6958], ["O", 0.5311, 0.5162, 0.9626], ["O", 0.9555, 0.4861, 0.7659], ["O", 0.933, 0.8293, 0.8575], ["O", 0.6966, 0.2985, 0.9073], ["Ta", 0.4505, 0.1154, 0.6692], ["O", 0.8812, 0.9475, 0.7062], ["O", 0.7177, 0.7424, 0.8252], ["O", 0.0053, 0.7628, 0.7514], ["O", 0.201, 0.1354, 0.9036], ["O", 0.3212, 0.3377, 0.6878], ["Ta", 0.2809, 0.3111, 0.8105], ["Ta", 0.124, 0.2495, 0.8852], ["Ta", 0.4974, 0.5196, 0.69], ["O", 0.6961, 0.347, 0.7549], ["O", 0.2667, 0.411, 0.9034], ["O", 0.6122, 0.8684, 0.7763], ["Ta", 0.1207, 0.5331, 0.8401], ["O", 0.3082, 0.1495, 0.6497], ["O", 0.2085, 0.4454, 0.8147], ["O", 0.9899, 0.8051, 0.6967], ["O", 0.2438, 0.2683, 0.8486], ["O", 0.6535, 0.0074, 0.9165], ["Ta", 0.0199, 0.9341, 0.7303], ["Ta", 0.7082, 0.3553, 0.714], ["O", 0.3589, 0.1538, 0.8067], ["Ta", 0.8221, 0.9215, 0.8538], ["O", 0.9771, 0.0959, 0.8608], ["Ta", 0.4979, 0.8207, 0.9352], ["O", 0.1544, 0.0717, 0.7055], ["O", 0.1237, 0.3095, 0.6459], ["Ta", 0.0083, 0.6636, 0.6758], ["Ta", 0.7952, 0.0264, 0.7771], ["O", 0.6338, 0.3634, 0.814], ["O", 0.8611, 0.5286, 0.7], ["Ta", 0.6438, 0.5567, 0.8182], ["O", 0.6236, 0.8812, 0.8596], ["Ta", 0.7794, 0.3494, 0.7919], ["O", 0.4083, 0.9929, 0.7657], ["O", 0.8885, 0.2425, 0.7791], ["O", 0.5029, 0.5185, 0.6491], ["O", 0.135, 0.2485, 0.7842], ["Ta", 0.4472, 0.8539, 0.8631], ["Ta", 0.0445, 0.666, 0.9422], ["O", 0.8283, 0.2899, 0.6983], ["O", 0.0096, 0.0083, 0.6508], ["O", 0.1748, 0.455, 0.7458], ["O", 0.9814, 0.1879, 0.9138], ["O", 0.2419, 0.3743, 0.961], ["O", 0.82, 0.0092, 0.817], ["O", 0.0853, 0.3942, 0.8662], ["O", 0.2136, 0.8303, 0.9559], ["O", 0.499, 0.8802, 0.7072], ["Ge", 0.3458, 0.5813, 0.7336], ["O", 0.0395, 0.6037, 0.9047], ["O", 0.4604, 0.4692, 0.8017], ["O", 0.5933, 0.5036, 0.8555], ["O", 0.1422, 0.7793, 0.6468], ["O", 0.5206, 0.2393, 0.8623], ["O", 0.3114, 0.6802, 0.85], ["O", 0.7965, 0.1567, 0.9578], ["O", 0.4591, 0.5174, 0.7342], ["O", 0.3474, 0.6972, 0.6459], ["O", 0.7928, 0.5721, 0.8899], ["O", 0.2571, 0.1013, 0.9633], ["O", 0.1623, 0.6738, 0.6961], ["O", 0.5046, 0.9765, 0.9617], ["Ta", 0.0159, 0.6733, 0.784], ["Ta", 0.8291, 0.8304, 0.6728], ["O", 0.1499, 0.6084, 0.797], ["O", 0.3928, 0.8414, 0.9022], ["O", 0.6989, 0.0734, 0.7461], ["O", 0.718, 0.8545, 0.6461], ["O", 0.0467, 0.6571, 0.8492], ["Ta", 0.5136, 0.9201, 0.7475], ["Ge", 0.2715, 0.0028, 0.7821], ["Ge", 0.5156, 0.1712, 0.8275], ["O", 0.37, 0.7242, 0.7533], ["O", 0.4341, 0.99, 0.8418], ["O", 0.8154, 0.913, 0.8986], ["O", 0.1558, 0.8498, 0.8008], ["O", 0.9864, 0.4822, 0.651], ["O", 0.8267, 0.1666, 0.6456], ["Ta", 0.3916, 0.4925, 0.9363], ["O", 0.8927, 0.6716, 0.959], ["O", 0.1769, 0.0388, 0.7581], ["O", 0.5918, 0.4221, 0.7003], ["O", 0.4992, 0.6739, 0.915], ["Ta", 0.2442, 0.0261, 0.9273], ["O", 0.3156, 0.9468, 0.6885], ["Ta", 0.3467, 0.7915, 0.679], ["O", 0.6272, 0.276, 0.9644], ["O", 0.6711, 0.8591, 0.9576], ["O", 0.5523, 0.1738, 0.7041], ["O", 0.8609, 0.6899, 0.6497]]}, "definitions": "The barrier for holes is the channel's valence edge less the insulator's, and that for electrons is the insulator's conduction edge less the channel's. By our own rule, the glass's valence edge passes over one filled level for every 20 anions, which in oxides usually puts it 0.2 to 0.7 eV under the highest, and with nitrogen can put it further. Its conduction edge passes over up to as many empty levels that are spread over fewer than ten atoms.", "run_times": ["r²SCAN and HSE06 on the channel's crystal (4 atoms): 11 s on 16 vCPUs (Intel Xeon).", "melt, quench and vibrations of the glass with PET-MAD, 6 runs (100 atoms): 2,168 to 2,248 s each on 4 vCPUs (AMD EPYC).", "r²SCAN relaxation of the glass in the DFT code, 6 runs (100 atoms): 132 to 803 s each on 16 vCPUs (AMD EPYC, Intel Xeon).", "levels of the glass in the DFT code, once with HSE06 and twice with dielectric-dependent PBE0, 6 runs (100 atoms): 270 to 568 s each on 16 vCPUs (AMD EPYC, Intel Xeon).", "melt and quench of the insulator on the channel with PET-MAD, 10 runs (284 atoms): 1,130 to 1,879 s each on 16 vCPUs (AMD EPYC).", "r²SCAN relaxation of the stack in the DFT code, 10 runs (374 atoms): 393 to 1,088 s each on 16 vCPUs (AMD EPYC, Intel Xeon)."]}